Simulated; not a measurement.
{"material": "amorphous SiO₂/largely crystalline HfO₂ with an oxide layer of Ba, at 3.6×10¹⁴ cations/cm²", "family": "thinner and thicker dipole layers between amorphous silica and largely crystalline hafnia", "design": {"dopant": "Ba", "codopant": null, "share": 50, "cations": 4}, "added_cations_1e14_per_cm2": {"Ba": 3.63}, "method": "Learned potentials made this structure. NEP89 quenched the two films, and PET-MAD relaxed them, and then, with every mass set to 25 u, melted the middle of the stack at 5000 K, held it at 3200 K for 4.5 ps, cooled it to 1400 K in 9 ps and then to 100 K, and relaxed it. r²SCAN at 500 eV (PAW, Γ point, dipole correction) then relaxed it for up to 12 steps, towards 0.12 eV/Å. Atoms tagged 0 stayed where the potentials put them, and those tagged 2 moved as one body. The undoped stacks' and crystalline oxides' values were calculated beforehand in the DFT code, with the same PAW files. A threshold shift is the vacuum step of a blank, which is the same stack with a layer of HfO₂, less this stack's. The blank's layer has as many cations as this one. What HSE06 adds to the blank is taken from a blank with eight. No cell was tested for whether bonds still join the silica to the hafnia.", "check_against_measurements": "At this dose the method failed its check. With La, Al and Y, mean shifts from the blank were 0.165 V off, where predicting no shift gives 0.166, though the three came out in the measured order. From the stack with no layer, which wasn't the check's zero, they were 0.05 V off. The measured values were interpolated or scaled from other doses, and the other elements and quantities are unchecked at this one. No measured shift was compared for Ba.", "limits": "There is no silicon channel, gate metal or fixed charge, and the layer was put at the interface by hand. The potentials have no explicit long-range electrostatics. PET-MAD's energies favour large dipoles more than r²SCAN's do, so it probably exaggerates differences between layers. The slab's free faces can set its gap. The melt's height is fixed by an assumed volume for each oxide, which the added thickness mostly repeats.", "note": "This is one small glass. Its step scatters from glass to glass by 0.6 to 1.2 V, depending on the layer, so only the mean of many is a prediction. A state's shares are as the DFT code divides it among the atoms, and another division would give other shares.", "zero_of_the_shifts": "The blank only adds HfO₂ to HfO₂, which should shift nothing, yet its vacuum step lies 0.21 ± 0.05 V from that of the stack with no layer, for an unknown cause. So the zero of these shifts is unsure by about that much, and those from the blank were mostly more negative than the measured ones.", "threshold_shift_of_all_cells_V": {"mean": -0.871, "standard_error": 0.087, "cells": 127, "mean_from_the_stack_with_no_layer": -0.658}, "r2SCAN": {"vacuum_step_hafnia_less_silica_eV": 0.18, "slab_gap_eV": 3.635, "highest_filled_state_shares": {"Si": 0.0, "O": 0.96, "Hf": 0.04, "Ba": 0.0}, "lowest_empty_state_shares": {"Si": 0.08, "O": 0.61, "Hf": 0.06, "Ba": 0.25}, "threshold_shift_V": -1.837, "largest_force_left_eV_per_angstrom": 0.108, "dopants": {"Ba": {"effective_coordination_number": 4.75, "oxygen_bond_angstrom": 2.673, "share_of_its_oxygens_on_Si": 0.59, "share_of_its_oxygens_on_Hf": 0.53}}, "Si_O_Si_bridges": 44, "oxygens_on_one_Si": 8, "O_O_bonds": 0}, "structure_from_the_learned_potentials": {"cell_angstrom": [10.5, 10.5, 28.0], "elements": "Si O O Si O O Si O O O O O O O O O O O Si Si O Si O O O O Si Si O O Si O O Si Si O Si O Si Si O O O O Si Si O O O O O O O Si Si O O O Si Si Si O O Si O O O Si O O O Si O O O O Hf O O O O Hf O O O O Hf O O O O O O Hf O Hf O O Hf O O O O Hf Hf Hf Hf Hf O Hf Hf Hf Hf O Hf Hf Hf O Hf O O O O Hf O Hf O O O O O O O O O O Hf O O Hf O Hf O O O O Ba O O Ba Ba Ba", "tags": "00100110100011011001000010011011101100100111100001101101110010010111010111121121111211222212122221221222112121112122112211122111221212221122211211111111", "positions_angstrom": [[9.808, 4.388, 6.0], [6.827, 3.411, 7.794], [9.145, 6.876, 12.036], [0.954, 9.727, 6.448], [6.502, 7.398, 5.452], [6.084, 4.374, 10.292], [2.992, 4.487, 9.16], [2.878, 5.903, 8.356], [8.549, 7.655, 9.776], [0.759, 0.532, 5.462], [5.803, 4.938, 6.004], [9.678, 7.114, 7.456], [5.15, 5.967, 12.374], [4.86, 10.014, 10.766], [9.866, 4.404, 7.615], [3.282, 8.502, 9.224], [8.869, 1.965, 12.029], [4.779, 7.23, 7.289], [6.358, 0.833, 6.436], [8.821, 0.585, 11.173], [8.28, 4.0, 5.606], [10.03, 7.358, 5.892], [0.396, 3.266, 5.508], [7.738, 0.859, 7.334], [2.562, 8.465, 15.692], [0.888, 8.255, 5.766], [6.811, 3.658, 6.198], [9.839, 7.073, 10.587], [2.187, 10.01, 11.185], [4.859, 0.7, 7.152], [10.49, 4.358, 9.117], [4.976, 6.695, 9.809], [5.294, 1.636, 12.309], [3.263, 0.778, 7.586], [5.821, 3.294, 9.089], [3.459, 4.797, 10.715], [3.914, 7.117, 8.632], [10.159, 9.804, 7.47], [5.819, 0.858, 11.057], [6.037, 6.415, 6.647], [4.265, 3.652, 8.613], [9.106, 4.466, 12.855], [5.993, 1.797, 9.717], [1.534, 3.823, 9.08], [5.01, 5.468, 10.886], [0.844, 1.93, 6.313], [7.196, 6.24, 7.806], [6.655, 10.052, 5.455], [10.175, 5.834, 5.326], [0.767, 3.07, 12.536], [10.475, 5.838, 9.8], [2.39, 1.992, 6.876], [0.566, 8.084, 10.76], [3.376, 9.885, 10.09], [7.415, 8.677, 5.849], [9.997, 10.188, 11.872], [9.716, 3.528, 10.276], [3.198, 0.729, 9.19], [9.21, 0.554, 7.981], [8.287, 7.394, 8.224], [9.821, 3.296, 11.91], [6.299, 2.237, 5.591], [8.869, 8.301, 5.205], [0.87, 9.285, 11.797], [10.222, 1.77, 7.512], [8.234, 6.697, 14.353], [7.282, 0.048, 11.366], [8.015, 6.51, 16.03], [7.6, 8.695, 7.491], [9.113, 0.586, 9.589], [2.43, 9.941, 7.116], [9.365, 5.978, 13.39], [7.992, 3.235, 17.224], [0.768, 2.629, 16.863], [6.05, 5.419, 19.087], [6.267, 8.93, 22.784], [6.166, 4.211, 17.522], [2.633, 7.802, 18.702], [2.769, 8.932, 22.786], [9.796, 2.51, 18.925], [0.285, 7.778, 17.238], [9.658, 9.454, 17.254], [4.496, 0.167, 17.011], [4.513, 6.527, 20.782], [2.768, 2.52, 18.53], [6.267, 0.086, 18.998], [4.512, 2.529, 22.358], [9.765, 6.491, 22.743], [1.015, 9.252, 20.973], [2.765, 3.678, 22.795], [1.282, 5.152, 17.05], [6.263, 1.236, 22.729], [6.267, 2.659, 19.014], [2.766, 10.367, 21.252], [1.008, 1.281, 20.773], [6.267, 10.367, 21.256], [4.511, 1.276, 20.772], [1.125, 10.427, 17.184], [9.766, 10.371, 21.259], [9.767, 8.934, 22.791], [9.978, 5.266, 19.088], [4.516, 9.25, 20.967], [8.016, 1.28, 20.777], [4.517, 7.783, 22.362], [1.028, 1.386, 18.621], [7.967, 1.582, 18.685], [1.013, 2.529, 22.363], [2.806, 3.766, 16.918], [6.26, 3.678, 22.786], [1.088, 6.431, 18.627], [0.801, 7.98, 15.077], [9.9, 4.045, 17.495], [8.018, 7.783, 22.363], [6.092, 9.546, 15.039], [6.264, 5.118, 21.262], [2.764, 5.118, 21.268], [4.353, 6.513, 18.669], [7.971, 8.009, 16.779], [1.016, 7.785, 22.368], [9.763, 1.238, 22.733], [1.232, 8.848, 13.281], [2.84, 0.092, 19.13], [4.925, 8.175, 17.659], [9.765, 5.121, 21.269], [8.019, 6.529, 20.781], [2.991, 9.312, 17.461], [9.773, 10.462, 19.053], [8.007, 0.246, 17.069], [8.016, 4.003, 20.976], [8.019, 9.252, 20.97], [2.733, 5.308, 19.199], [2.766, 6.49, 22.739], [9.265, 5.594, 16.373], [2.761, 1.236, 22.724], [1.014, 4.004, 20.981], [6.268, 6.487, 22.733], [6.32, 9.449, 16.949], [10.038, 9.48, 15.28], [4.511, 4.0, 20.971], [8.014, 2.532, 22.363], [9.763, 3.68, 22.795], [4.607, 1.465, 18.653], [4.232, 5.247, 17.099], [1.011, 6.532, 20.785], [4.819, 2.793, 16.981], [6.665, 5.699, 16.223], [5.212, 1.537, 14.736], [2.861, 3.099, 15.048], [0.342, 6.238, 14.008], [0.857, 1.31, 14.586], [6.462, 8.179, 12.894], [2.596, 4.826, 13.247]]}, "structure_after_r2SCAN": {"cell_angstrom": [10.5, 10.5, 28.0], "elements": "Si O O Si O O Si O O O O O O O O O O O Si Si O Si O O O O Si Si O O Si O O Si Si O Si O Si Si O O O O Si Si O O O O O O O Si Si O O O Si Si Si O O Si O O O Si O O O Si O O O O Hf O O O O Hf O O O O Hf O O O O O O Hf O Hf O O Hf O O O O Hf Hf Hf Hf Hf O Hf Hf Hf Hf O Hf Hf Hf O Hf O O O O Hf O Hf O O O O O O O O O O Hf O O Hf O Hf O O O O Ba O O Ba Ba Ba", "tags": "00100110100011011001000010011011101100100111100001101101110010010111010111121121111211222212122221221222112121112122112211122111221212221122211211111111", "positions_angstrom": [[9.808, 4.388, 6.0], [6.827, 3.411, 7.794], [9.216, 6.764, 12.029], [0.954, 9.727, 6.448], [6.502, 7.398, 5.452], [6.077, 4.358, 10.274], [2.985, 4.478, 9.144], [2.878, 5.903, 8.356], [8.556, 7.589, 9.782], [0.759, 0.532, 5.462], [5.803, 4.938, 6.004], [9.678, 7.114, 7.456], [5.137, 5.833, 12.384], [4.83, 10.011, 10.746], [9.866, 4.404, 7.615], [3.29, 8.512, 9.184], [8.929, 1.786, 12.008], [4.779, 7.23, 7.289], [6.358, 0.833, 6.436], [8.805, 0.427, 11.152], [8.28, 4.0, 5.606], [10.03, 7.358, 5.892], [0.396, 3.266, 5.508], [7.738, 0.859, 7.334], [2.687, 7.88, 15.492], [0.888, 8.255, 5.766], [6.811, 3.658, 6.198], [9.855, 6.969, 10.563], [2.136, 9.967, 11.132], [4.859, 0.7, 7.152], [10.5, 4.245, 9.095], [4.941, 6.674, 9.834], [5.286, 1.656, 12.257], [3.263, 0.778, 7.586], [5.816, 3.275, 9.087], [3.424, 4.761, 10.703], [3.914, 7.117, 8.632], [10.159, 9.804, 7.47], [5.811, 0.834, 11.034], [6.037, 6.415, 6.647], [4.265, 3.652, 8.613], [9.127, 4.268, 12.656], [5.998, 1.768, 9.684], [1.557, 3.774, 9.002], [4.972, 5.414, 10.882], [0.844, 1.93, 6.313], [7.196, 6.24, 7.806], [6.655, 10.052, 5.455], [10.175, 5.834, 5.326], [0.839, 2.859, 12.435], [10.435, 5.69, 9.824], [2.39, 1.992, 6.876], [0.6, 7.97, 10.637], [3.358, 9.88, 10.073], [7.415, 8.677, 5.849], [9.946, 9.964, 11.818], [9.776, 3.301, 10.18], [3.184, 0.735, 9.183], [9.21, 0.554, 7.981], [8.287, 7.394, 8.224], [9.9, 3.088, 11.815], [6.299, 2.237, 5.591], [8.869, 8.301, 5.205], [0.871, 9.136, 11.722], [10.222, 1.77, 7.512], [8.272, 6.3, 14.278], [7.245, -0.027, 11.335], [8.03, 5.918, 15.909], [7.6, 8.695, 7.491], [9.099, 0.492, 9.573], [2.43, 9.941, 7.116], [9.426, 5.716, 13.283], [8.001, 2.596, 17.047], [0.783, 2.006, 16.748], [6.064, 4.768, 18.907], [6.278, 8.249, 22.613], [6.182, 3.584, 17.347], [2.648, 7.142, 18.522], [2.78, 8.251, 22.615], [9.797, 1.875, 18.775], [0.33, 7.175, 17.0], [9.645, 8.826, 17.101], [4.508, -0.454, 16.878], [4.525, 5.846, 20.611], [2.77, 1.869, 18.425], [6.271, -0.568, 18.836], [4.523, 1.848, 22.187], [9.776, 5.81, 22.572], [1.027, 8.57, 20.802], [2.777, 2.996, 22.624], [1.277, 4.526, 16.877], [6.274, 0.555, 22.558], [6.278, 2.021, 18.854], [2.777, 9.686, 21.081], [1.019, 0.6, 20.602], [6.279, 9.686, 21.085], [4.523, 0.595, 20.601], [1.167, 9.788, 17.004], [9.778, 9.69, 21.088], [9.778, 8.253, 22.62], [9.982, 4.641, 18.91], [4.528, 8.568, 20.796], [8.027, 0.599, 20.606], [4.528, 7.102, 22.191], [1.03, 0.726, 18.468], [7.977, 0.962, 18.54], [1.024, 1.848, 22.192], [2.804, 3.147, 16.85], [6.272, 2.997, 22.614], [1.099, 5.799, 18.441], [0.878, 7.6, 14.916], [9.892, 3.417, 17.345], [8.03, 7.102, 22.192], [6.144, 9.055, 14.94], [6.275, 4.436, 21.091], [2.775, 4.437, 21.097], [4.366, 5.87, 18.503], [7.974, 7.388, 16.713], [1.027, 7.104, 22.197], [9.775, 0.557, 22.562], [1.272, 8.665, 13.18], [2.852, -0.568, 18.968], [4.943, 7.54, 17.508], [9.777, 4.44, 21.098], [8.03, 5.848, 20.61], [3.025, 8.675, 17.316], [9.812, 9.808, 18.89], [8.019, -0.364, 16.942], [8.028, 3.322, 20.805], [8.031, 8.571, 20.799], [2.736, 4.641, 18.997], [2.777, 5.809, 22.568], [9.269, 4.963, 16.186], [2.773, 0.555, 22.553], [1.026, 3.323, 20.81], [6.28, 5.806, 22.562], [6.328, 8.856, 16.858], [9.993, 8.99, 15.147], [4.522, 3.319, 20.8], [8.025, 1.85, 22.192], [9.774, 2.999, 22.624], [4.609, 0.836, 18.518], [4.243, 4.634, 16.911], [1.023, 5.851, 20.614], [4.802, 2.173, 16.856], [6.686, 5.082, 16.053], [5.1, 0.952, 14.64], [2.847, 2.494, 14.958], [0.432, 5.905, 13.846], [0.77, 0.902, 14.443], [6.595, 7.912, 12.817], [2.769, 4.406, 13.332]]}, "run_times": ["melt and quench of 2 cells with the learned potential PET-MAD, 64 runs (152 atoms): 2,449 to 5,325 s each on 4 vCPUs (AMD EPYC, Intel Xeon).", "r²SCAN relaxation, 127 runs (152 atoms): 85 to 1,193 s each on 16 vCPUs (AMD EPYC, Intel Xeon).", "HSE06 single point, 4 runs (152 atoms): 328 to 542 s each on 16 vCPUs (AMD EPYC)."]}